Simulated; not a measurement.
{"formula": "BaCaGa4O8", "space_group": "Imm2", "property": "Seebeck coefficient against doping and temperature", "of": {"carriers": "holes"}, "method": {"name": "Boltzmann equation at a constant relaxation time, on HSE06's bands with spin–orbit coupling, as our own script fitted them to its levels and r²SCAN's", "program": "The DFT code and BoltzTraP2 26.3.1"}, "notes": ["BoltzTraP2 interpolated the bands from 120 k-points that symmetry leaves distinct, and misses further points near the edges by about 2 meV.", "Each mass is that of one parabolic band with as many holes and the same conductivity or Seebeck coefficient.", "The values without an axis are for grains of all orientations side by side.", "While one sign of carrier conducts, the coefficient depends on how the relaxation time changes with energy, and not on its length. The second set of values has scattering in proportion to the density of states, which in doped crystals missed measurements by more, nearly always falling short, and sometimes had the wrong sign.", "Doping only moves the Fermi level in the static crystal's bands, which is crude at 10²¹ per cm³. Phonon drag and polarons are left out, and whether the crystal can be so doped or so heated isn't calculated.", "The remaining notes are on the crystal's structure and ground state.", "The gap in r²SCAN is typically 20 to 30% too narrow, by our tests."], "caution": "Some of these results are doubtful; see the notes after them.", "values": {"net_doping_per_cm3": [1e+18, 1e+19, 1e+20, 1e+21], "seebeck_coefficient_microvolt_per_K": {"300 K": [664, 466, 272, 111], "600 K": [773, 574, 378, 191], "900 K": [835, 637, 439, 246]}, "seebeck_coefficient_with_scattering_by_density_of_states_microvolt_per_K": {"300 K": [605, 407, 212, 39], "600 K": [701, 503, 305, 115], "900 K": [764, 566, 368, 173]}, "seebeck_coefficient_by_axis_microvolt_per_K": {"a": {"300 K": [645, 447, 251, 82], "600 K": [741, 543, 345, 157], "900 K": [802, 603, 406, 212]}, "b": {"300 K": [707, 509, 313, 146], "600 K": [826, 628, 431, 243], "900 K": [884, 686, 488, 294]}, "c": {"300 K": [713, 515, 322, 158], "600 K": [810, 612, 414, 221], "900 K": [856, 658, 460, 263]}}, "conductivity_over_relaxation_time_1e18_per_ohm_m_s": {"300 K": [0.01, 0.1, 0.99, 7.6], "600 K": [0.0056, 0.056, 0.55, 4.7], "900 K": [0.0034, 0.034, 0.34, 3.1]}, "conductivity_over_relaxation_time_by_axis_1e18_per_ohm_m_s": {"a": {"300 K": [0.022, 0.22, 2.1, 14], "600 K": [0.0097, 0.097, 0.94, 7.4], "900 K": [0.0051, 0.051, 0.5, 4.4]}, "b": {"300 K": [0.0032, 0.032, 0.32, 3.2], "600 K": [0.0026, 0.026, 0.26, 2.4], "900 K": [0.002, 0.02, 0.2, 2.0]}, "c": {"300 K": [0.0057, 0.057, 0.57, 6.0], "600 K": [0.0045, 0.045, 0.45, 4.3], "900 K": [0.0032, 0.032, 0.32, 3.0]}}, "fermi_level_below_the_valence_band_top_eV": {"300 K": [-0.14, -0.08, -0.02, 0.06], "600 K": [-0.36, -0.24, -0.12, 0.01], "900 K": [-0.6, -0.43, -0.25, -0.06]}, "conductivity_mass_in_electron_masses": {"300 K": [2.7, 2.7, 2.8, 3.7], "600 K": [5.0, 5.0, 5.1, 6.0], "900 K": [8.2, 8.2, 8.3, 9.1]}, "seebeck_mass_in_electron_masses": {"300 K": [3.7, 3.7, 3.8, 4.1], "600 K": [4.3, 4.4, 4.4, 4.5], "900 K": [4.7, 4.7, 4.7, 4.7]}, "highest_power_factor_over_relaxation_time_1e10_W_per_m_K2_s": {"300 K": 10, "600 K": 17, "900 K": 19}, "doping_at_that_power_factor_per_cm3": {"300 K": 5e+20, "600 K": 1e+21, "900 K": 1e+21}, "seebeck_coefficient_at_that_power_factor_microvolt_per_K": {"300 K": 152, "600 K": 191, "900 K": 246}, "gap_of_these_bands_eV": 4.92}, "structure": {"cell": {"a": 8.235, "b": 9.185, "c": 5.159}, "sites": [["Ba", "2a", 0, 0, 0], ["Ca", "2b", 0, 0.5, 0.4207], ["Ga", "8e", 0.2084, 0.3325, 0.9495], ["O", "4c", 0.1925, 0, 0.5633], ["O", "4d", 0, 0.3262, 0.0786], ["O", "8e", 0.2047, 0.3345, 0.5918]], "relaxed_in": "r²SCAN", "starting_structure": "a measured one from the Crystallography Open Database"}, "ground_state": {"method": "r²SCAN", "program": "dft", "energy_above_hull_meV_per_atom": 0, "magnetic_order": "none"}, "notes_on_the_results": {"notes": ["The bands are r²SCAN's, corrected by a fit to HSE06's own levels at 40 k-points. Near the edges the fit misses a point that is left out of it by about 3 meV, on average.", "The bands have a gap of 4.92 eV, against a gap of 3.84 eV in r²SCAN with spin–orbit coupling.", "Within 0.3 eV of their top, the valence bands have maxima at Γ (one valley), at Γ (one valley, 0.07 eV lower), at Γ (one valley, 0.15 eV lower), at the zone-boundary point k = (0, 1, 0) (one valley, with one spin, 0.17 eV lower) and further off at other points. Here k is in the reciprocal axes of the conventional cell. Valleys with a barrier of under 15 meV between them count as one. Where the coupling parts the spins, a valley that is named for a point may lie beside it.", "The highest power factor is sought among the dopings of 10¹⁷ to 10²¹ per cm³ that give the coefficient the carriers' own sign, and leave the Fermi level within 0.5 eV of the gap. At 600 and 900 K it is still rising at one of those limits."], "on_the_method": {"known_error": "In our only tests with gaps over 1 eV in r²SCAN, on three oxides and TiCoSb, whose gaps reach 2.2 eV, it fell short of all 14 measured coefficients, typically by a third."}}, "run_times": {"this_property": ["r²SCAN+SOC single point with band energies, 4 runs (14 atoms, 45 k-points): from 13 s (bands at 10 k-points) to 38 s (bands at 70 k-points) on 16 vCPUs (AMD EPYC), summing to 1.8 min.", "Gaussian-process model of a hybrid's correction to the bands, 3 runs: 1 to 2 s each on 4 vCPUs (Intel Xeon), summing to 4 s.", "HSE06+SOC single point with band energies, 2 runs (14 atoms, 24 k-points, light settings): 4.5 min (bands at 12 k-points) and 5.1 min (bands at 18 k-points) on 16 vCPUs (AMD EPYC).", "BoltzTraP2, band interpolation and Boltzmann transport (14 atoms, 24 bands, 120 irreducible k-points): 9 s on 4 vCPUs (Intel Xeon).", "BoltzTraP2, band interpolation and search for valleys (14 atoms, 24 bands, 120 irreducible k-points): 4 s on 4 vCPUs (Intel Xeon).", "Together these used 3.0 vCPU-hours."]}}